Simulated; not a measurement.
{"formula": "CaInTaO5", "space_group": "C2/c", "property": "refractive index and optical absorption", "method": {"name": "r²SCAN by independent particles, moved to HSE06's gap, without excitons, local fields, phonons or spin–orbit coupling", "program": "dft", "known_error": "In our tests on 54 crystals with direct gaps over 1.2 eV, it missed the refractive index measured below the gap by 3% on average, while Abbe numbers were about a quarter too high, and absorption near the edge was often only half the measured."}, "notes": ["The onsets share the error of HSE06's gap. In our tests on 35 oxides of early transition metals to which it gave over 4 eV, HSE06's gap was always wider than the measured one, mostly an edge of absorption, by 1.0 eV on average.", "The remaining notes are on the crystal's structure and ground state.", "In a wide-gap oxide of Ti, V, Nb, Ta, Mo or W, the gap in r²SCAN is typically 0 to 15% below the measured edge of absorption, by our tests."], "caution": "The crystal's structure or ground state is in some doubt; see the notes after the results.", "values": {"refractive_index_at_long_wavelengths": 1.9, "electronic_permittivity": 3.61, "refractive_index_at_589_nm": 1.94, "refractive_index_at_589_nm_by_polarisation": {"nearly perpendicular to the bc plane": 1.92, "along b": 1.95, "at 3° from c": 1.96}, "birefringence_at_long_wavelengths": 0.029, "birefringence_at_589_nm": 0.032, "abbe_number": 31, "onset_of_direct_absorption_at_1_per_μm_eV": 4.8, "onset_above_band_gap_eV": 0.5, "onset_of_direct_absorption_at_10_per_μm_eV": 5.43, "direct_absorption_at_589_nm_per_μm": 0, "efficiency_of_an_ideal_solar_cell_0.5_μm_thick_by_direct_absorption_percent": 0.0}, "structure": {"cell": {"a": 7.721, "b": 9.151, "c": 7.776, "beta": 118.78}, "sites": [["Ca", "4e", 0, 0.3053, 0.25], ["In", "4e", 0, 0.6631, 0.25], ["Ta", "4a", 0, 0, 0], ["O", "4e", 0, 0.0415, 0.25], ["O", "8f", 0.0147, 0.2172, 0.5367], ["O", "8f", 0.2091, 0.4977, 0.8631]], "relaxed_in": "r²SCAN", "starting_structure": "a calculated one from the Open Quantum Materials Database"}, "ground_state": {"method": "r²SCAN", "program": "dft", "energy_above_hull_meV_per_atom": 126, "magnetic_order": "none"}, "notes_on_the_results": {"notes": ["Every transition is moved up by 1.10 eV, which makes the least direct gap 4.55 eV, as in HSE06. The band gap in HSE06 is 4.31 eV, and without phonons nothing is absorbed between the two.", "The transition across r²SCAN's least direct gap, at Γ, is forbidden or nearly so: its Kane energy 2|p|²/m is under 0.01 eV. The first transition at that point whose mean Kane energy is 1 eV or more lies 0.20 eV higher.", "Some polarisation reaches 1 per μm at 4.76 eV, and at 5.10 eV all of them do, a spread of 0.34 eV. The first polarisation lies nearly perpendicular to the bc plane and the last along b, 90° apart.", "Up to 12 eV, the mean ε₂, smoothed by 0.1 eV, has a peak of 6.5 at 6.5 eV.", "The remaining notes are on the crystal's structure and ground state.", "The crystal's relaxation moved far from the starting structure."]}, "run_times": {"this_property": ["HSE06 single point with band energies (16 atoms, 24 k-points, bands at 3 k-points): 18 s on 16 vCPUs (AMD EPYC).", "r²SCAN single point with independent-particle optics (16 atoms, 84 k-points, 137 bands, k·p interpolation between the k-points): 75 s on 4 vCPUs (AMD EPYC).", "r²SCAN single point with independent-particle optics (16 atoms, 84 k-points, 1 k-point for the optics, 47 empty bands): 23 s on 4 vCPUs (AMD EPYC).", "Together these used 11 vCPU-minutes."]}}